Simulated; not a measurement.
{"formula": "Zr4Ru7Ge6", "space_group": "Im-3m", "property": "phonon-limited electrical resistivity", "method": {"name": "An attempt at harmonic phonons and their coupling to the electrons by linear response in r²SCAN, without spin–orbit coupling, and then at the Boltzmann equation, whose result our own script scales to the converged plasma energy", "program": "dft"}, "notes": ["The DFT code relaxed the crystal again in r²SCAN, where its volume is the same. Linear response gave its harmonic phonons and their coupling to the electrons, on a mesh that stands for a supercell 14 Å wide. The electrons' smearing of 0.4 eV, with which the phonons were calculated, can hide a weak charge-density wave. For the sums over the Fermi surface, the phonons and their coupling were interpolated onto a much denser mesh."], "caution": "Some of these results are doubtful; see the notes after them.", "values": {"resistivity_300K_microohm_cm": null}, "structure": {"cell": {"a": 8.137}, "sites": [["Zr", "8c", 0.25, 0.25, 0.25], ["Ru", "2a", 0, 0, 0], ["Ru", "12d", 0.25, 0, 0.5], ["Ge", "12e", 0.3094, 0, 0]], "relaxed_in": "r²SCAN", "starting_structure": "a calculated one from the Alexandria database"}, "ground_state": {"method": "r²SCAN", "program": "dft", "energy_above_hull_meV_per_atom": 0, "magnetic_order": "none"}, "notes_on_the_results": {"notes": ["No value is given. It is a semimetal or a poor metal, with a plasma energy of 0.5 eV in r²SCAN, whose few carriers depend too much on the functional and the mesh.", "The run's numbers follow all the same. They may be far off.", "By the Boltzmann equation, phonons give a perfect crystal 334 μΩ cm at 300 K.", "Carriers, in r²SCAN: a plasma energy of 0.47 eV, 0.18 states per eV per atom at the Fermi level, and a root mean square speed of 0.09 × 10⁶ m/s. The density of states is averaged over much less than 0.1 eV, and a mean over that range differs from it.", "Scattering: λ = 0.12, and λ_tr = 0.10 with each collision counted by how much it turns the current. Half of λ_tr comes from phonons under 22.0 meV. The lifetime, by Drude's formula, is 65.0 fs.", "In μΩ cm, the resistivity is 1207 λ_tr over the square of the plasma energy in eV, times 0.94 for how fully 300 K excites the phonons, and times 0.63 for the rest: the current favours the states that scatter least, and the bands change within kT of the Fermi level. With only the temperature and the phonons' excitation changed, as in Ziman's formula, it rises by 0.372% per K at 300 K, and falls to 43.0 μΩ cm at 77 K, where that formula errs high. Half of the resistivity at 77 K comes from phonons under 20.9 meV.", "The mean free path, weighted by the current, is 3.14 nm. A square wire 8 nm wide along an edge of the cubic cell would have 448 μΩ cm, if its walls scatter every electron diffusely. Wires in other directions may differ: in our two tests on cubic metals, they gave up to 7% more in NiAl, and about twice as much in ReO₃.", "By Drude's formula, the resistivity is scaled from the plasma energy on the Fermi surface's mesh to the converged one. The mean free path isn't scaled, and its change with the mesh isn't given. With an eighth of the points on the mesh for the Fermi surface, the resistivity comes out 2% higher, and the wire's differs by 1%. The density of states on the mesh for the Fermi surface is 18% below the converged one, so λ is probably about as much too low. The figure that is given for the states at the Fermi level is the converged one, and not the mesh's. The phonons' own mesh wasn't refined."], "on_the_method": {"known_error": "In our tests it gave 0.35 to 1.6 times the measured resistivities of 37 compounds, and typically 0.85 times. Those runs had passed the checks that this one failed."}}, "run_times": {"this_property": ["r²SCAN single point, 2 runs (17 atoms): 10 s (32 k-points) and 26 s (7×7×7 k-mesh) on 4 vCPUs (Intel Xeon).", "r²SCAN relaxation (17 atoms, 6×6×6 k-mesh, 2 steps): 9 s on 16 vCPUs (Intel Xeon).", "r²SCAN DFPT electron–phonon coupling with its ground state, Boltzmann resistivity and Eliashberg equations (17 atoms, 4×4×4 k-mesh, 2×2×2 q-mesh, 12×12×12 fine k- and q-mesh): 21 min on 60 vCPUs (Intel Xeon).", "Together these used 21 vCPU-hours."]}}